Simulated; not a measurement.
{"formula": "GaS", "space_group": "P6_3/mmc", "property": "the elastic constants, and the bulk, shear and Young's moduli, in a hybrid", "method": {"name": "small strains in a hybrid, starting from the crystal as relaxed in B3LYP", "program": "dft", "run_in": "B3LYP", "as_run": ["The DFT code strained the relaxed crystal in B3LYP. Its stresses are corrected for a coarse k-mesh by runs of r²SCAN."], "by_quantity": ["elastic constant C₁₁, elastic constant C₁₂, elastic constant C₁₃, elastic constant C₃₃, elastic constant C₄₄, elastic constant C₆₆: B3LYP; from a calculation that gave no moduli"], "in_general": "The crystal is strained slightly along each independent direction, in the hybrid that relaxed it and its own magnetic order. Each cell's atoms are relaxed on a coarse k-mesh, and r²SCAN's change of stress on a fine one corrects for that, except in a magnetic or correlated insulator, or where a strain nearly closes r²SCAN's gap. The moduli are Hill's means at 0 K. The DFT code relaxes the crystal and each strained cell's atoms, and gives the stresses. Our own scripts combine them and fit the constants."}, "notes": ["The DFT code strained the relaxed crystal in B3LYP. Its stresses are corrected for a coarse k-mesh by runs of r²SCAN."], "caution": "Some of these results are doubtful; see the notes after them.", "structure": {"cell": {"a": 3.673, "c": 22.362}, "sites": [["Ga", "4f", "1/3", "2/3", 0.1945], ["S", "4f", "1/3", "2/3", 0.6476]], "relaxed_in": "B3LYP", "starting_structure": "a measured one from the Crystallography Open Database"}, "values": {"bulk_modulus_in_GPa": null, "shear_modulus_in_GPa": null, "Young's_modulus_in_GPa": null}, "notes_on_the_results": {"notes": ["Elastic constants in GPa (atoms relaxed under strains of about 1%, x along a and y in the plane of a and b): C₁₁ = 76.3, C₁₂ = 17.4, C₁₃ = 0.1, C₃₃ = 1.3, C₄₄ = 0.0.", "Hill's mean would give a bulk modulus of 11.2 GPa and a shear modulus of 7.5 GPa. Those may be far off, and don't count as results, since the strain ε₄ costs too little to tell whether the crystal is mechanically stable."], "on_the_method": {"caveats": ["Its layers, chains or molecules are all but unbound in this functional, so its volume probably depends on where the relaxation stopped."]}}, "run_times": {"this_calculation": ["r²SCAN relaxation in a fixed cell for the elastic constants, 3 runs (8 atoms, 128 k-points): from 12 s (2 steps) to 19 s (4 steps) on 4 vCPUs (AMD EPYC), summing to 47 s.", "r²SCAN relaxation in a fixed cell for the elastic constants, 2 runs (8 atoms, 128 k-points, 4 steps): 13 to 18 s each on 16 vCPUs.", "B3LYP relaxation in a fixed cell for the elastic constants, 4 runs (8 atoms, 25 k-points): from 19 s (1 step) to 46 s (2 steps) on 16 vCPUs, summing to 2.0 min.", "r²SCAN single point for the elastic constants, 8 runs (8 atoms): from 2 s (25 k-points) to 8 s (128 k-points) on 4 vCPUs (AMD EPYC), summing to 33 s.", "Together these used 46 vCPU-minutes."]}}